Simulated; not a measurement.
{"series": "on GaN(0001), with OH on three in four of the top Ga atoms and H₂O on the rest: MMe₃ binds at O–H and loses Me as CH₄", "what_changes": "the central atom M", "about": "These values are gathered from the members' own records, and the series may have further members that aren't given here. A pair of members is compared in the methods that have both. The methods disagree on it if two put it in opposite orders, each by more than any stated margin, and it's otherwise too close to tell if one is within that margin. Signs are counted likewise. A percentage is null where the mean size is within the margin. Agreement between methods doesn't show that they're right.", "quantities": [{"quantity": "the barrier from the lowest earlier minimum on the surface to the saddle, in eV", "methods_and_checks": ["Plane-wave PAW DFT on slabs in the DFT code, with no zero-point terms. A learned potential proposed the structures, r²SCAN+rVV10 converged them, and any other method is a single point on those. This sort of step missed our check against measurements. Against 4 measured apparent activation energies, of silanes with silica's OH and of water with Al–CH₃, with zero-point terms added, r²SCAN+rVV10 was off by 0.27 eV on average (31% of their mean size), and too low in 2. On the same structures the error was 0.26 eV (30%) in HSE06-D3(BJ), 0.28 eV (33%) in rev-vdW-DF2, 0.48 eV (56%) in RPBE. Of 5 differences over 0.3 eV between those cases, r²SCAN+rVV10 had the right sign in 3, and was off by 0.45 eV (55%) on average. One reference was measured in supercritical CO₂, and one is our slope through two measured rates. No barrier of a metal precursor, or on a nitride, was checked. As a rough test of energies, one molecule's ligand exchanges in r²SCAN+rVV10 released this share of a whole cycle's measured heat, which includes the film's condensation: 72% for Al₂O₃. RPBE has no dispersion term, so can put a state that dispersion binds, as it does a large adsorbed molecule, far too high. The methods' agreement is therefore also counted without it."], "members": [{"member": "Al (monomer)", "note": "Its own record lists a doubt.", "r²SCAN+rVV10": 0.35, "HSE06-D3(BJ)": 0.42, "rev-vdW-DF2": 0.35, "RPBE": 0.38, "ωB97M-V": 0.45}, {"member": "In", "note": "Its own record lists a doubt.", "r²SCAN+rVV10": 0.27, "HSE06-D3(BJ)": 0.33, "rev-vdW-DF2": 0.3, "RPBE": 0.43, "ωB97M-V": 0.44}], "agreement": {"margin": 0.03, "all methods but RPBE": {"on_each_member's_sign": {"agree": 2, "disagree": 0}, "on_each_pair's_order": {"agree": 0, "disagree": 0, "too_close_to_tell": 1}}, "all methods": {"on_each_member's_sign": {"agree": 2, "disagree": 0}, "on_each_pair's_order": {"agree": 0, "disagree": 1}}, "HSE06-D3(BJ) against r²SCAN+rVV10": {"on_each_member's_sign": {"agree": 2, "disagree": 0}, "on_each_pair's_order": {"agree": 1, "disagree": 0}, "mean_difference": 0.065, "mean_absolute_difference_as_percent_of_the_mean_size": 21.0, "mean_absolute_difference_in_changes_between_members_as_percent_of_their_mean_size": 12.5}, "rev-vdW-DF2 against r²SCAN+rVV10": {"on_each_member's_sign": {"agree": 2, "disagree": 0}, "on_each_pair's_order": {"agree": 1, "disagree": 0}, "mean_difference": 0.015, "mean_absolute_difference_as_percent_of_the_mean_size": 4.8, "mean_absolute_difference_in_changes_between_members_as_percent_of_their_mean_size": 37.5}, "ωB97M-V against r²SCAN+rVV10": {"on_each_member's_sign": {"agree": 2, "disagree": 0}, "on_each_pair's_order": {"agree": 0, "disagree": 0, "too_close_to_tell": 1}, "mean_difference": 0.135, "mean_absolute_difference_as_percent_of_the_mean_size": 43.5, "mean_absolute_difference_in_changes_between_members_as_percent_of_their_mean_size": 87.5}, "RPBE against r²SCAN+rVV10": {"on_each_member's_sign": {"agree": 2, "disagree": 0}, "on_each_pair's_order": {"agree": 0, "disagree": 1}, "mean_difference": 0.095, "mean_absolute_difference_as_percent_of_the_mean_size": 30.6, "mean_absolute_difference_in_changes_between_members_as_percent_of_their_mean_size": 162.5}}}, {"quantity": "the largest rise on the whole way from the reactants to the products, any desorption included, in eV", "methods_and_checks": ["Plane-wave PAW DFT on slabs in the DFT code, with no zero-point terms. A learned potential proposed the structures, r²SCAN+rVV10 converged them, and any other method is a single point on those. This sort of step missed our check against measurements. Against 4 measured apparent activation energies, of silanes with silica's OH and of water with Al–CH₃, with zero-point terms added, r²SCAN+rVV10 was off by 0.27 eV on average (31% of their mean size), and too low in 2. On the same structures the error was 0.26 eV (30%) in HSE06-D3(BJ), 0.28 eV (33%) in rev-vdW-DF2, 0.48 eV (56%) in RPBE. Of 5 differences over 0.3 eV between those cases, r²SCAN+rVV10 had the right sign in 3, and was off by 0.45 eV (55%) on average. One reference was measured in supercritical CO₂, and one is our slope through two measured rates. No barrier of a metal precursor, or on a nitride, was checked. As a rough test of energies, one molecule's ligand exchanges in r²SCAN+rVV10 released this share of a whole cycle's measured heat, which includes the film's condensation: 72% for Al₂O₃. RPBE has no dispersion term, so can put a state that dispersion binds, as it does a large adsorbed molecule, far too high. The methods' agreement is therefore also counted without it."], "members": [{"member": "Al (monomer)", "note": "Its own record lists a doubt.", "r²SCAN+rVV10": 0.35, "HSE06-D3(BJ)": 0.42, "rev-vdW-DF2": 0.35, "RPBE": 0.38, "ωB97M-V": 0.45}, {"member": "In", "note": "Its own record lists a doubt.", "r²SCAN+rVV10": 0.27, "HSE06-D3(BJ)": 0.33, "rev-vdW-DF2": 0.3, "RPBE": 0.64, "ωB97M-V": 0.44}], "agreement": {"margin": 0.03, "all methods but RPBE": {"on_each_member's_sign": {"agree": 2, "disagree": 0}, "on_each_pair's_order": {"agree": 0, "disagree": 0, "too_close_to_tell": 1}}, "all methods": {"on_each_member's_sign": {"agree": 2, "disagree": 0}, "on_each_pair's_order": {"agree": 0, "disagree": 1}}, "HSE06-D3(BJ) against r²SCAN+rVV10": {"on_each_member's_sign": {"agree": 2, "disagree": 0}, "on_each_pair's_order": {"agree": 1, "disagree": 0}, "mean_difference": 0.065, "mean_absolute_difference_as_percent_of_the_mean_size": 21.0, "mean_absolute_difference_in_changes_between_members_as_percent_of_their_mean_size": 12.5}, "rev-vdW-DF2 against r²SCAN+rVV10": {"on_each_member's_sign": {"agree": 2, "disagree": 0}, "on_each_pair's_order": {"agree": 1, "disagree": 0}, "mean_difference": 0.015, "mean_absolute_difference_as_percent_of_the_mean_size": 4.8, "mean_absolute_difference_in_changes_between_members_as_percent_of_their_mean_size": 37.5}, "ωB97M-V against r²SCAN+rVV10": {"on_each_member's_sign": {"agree": 2, "disagree": 0}, "on_each_pair's_order": {"agree": 0, "disagree": 0, "too_close_to_tell": 1}, "mean_difference": 0.135, "mean_absolute_difference_as_percent_of_the_mean_size": 43.5, "mean_absolute_difference_in_changes_between_members_as_percent_of_their_mean_size": 87.5}, "RPBE against r²SCAN+rVV10": {"on_each_member's_sign": {"agree": 2, "disagree": 0}, "on_each_pair's_order": {"agree": 0, "disagree": 1}, "mean_difference": 0.2, "mean_absolute_difference_as_percent_of_the_mean_size": 64.5, "mean_absolute_difference_in_changes_between_members_as_percent_of_their_mean_size": 425.0}}}, {"quantity": "the saddle's energy from the gas, in eV", "methods_and_checks": ["Plane-wave PAW DFT on slabs in the DFT code, with no zero-point terms. A learned potential proposed the structures, r²SCAN+rVV10 converged them, and any other method is a single point on those. This sort of step missed our check against measurements. Against 4 measured apparent activation energies, of silanes with silica's OH and of water with Al–CH₃, with zero-point terms added, r²SCAN+rVV10 was off by 0.27 eV on average (31% of their mean size), and too low in 2. On the same structures the error was 0.26 eV (30%) in HSE06-D3(BJ), 0.28 eV (33%) in rev-vdW-DF2, 0.48 eV (56%) in RPBE. Of 5 differences over 0.3 eV between those cases, r²SCAN+rVV10 had the right sign in 3, and was off by 0.45 eV (55%) on average. One reference was measured in supercritical CO₂, and one is our slope through two measured rates. No barrier of a metal precursor, or on a nitride, was checked. As a rough test of energies, one molecule's ligand exchanges in r²SCAN+rVV10 released this share of a whole cycle's measured heat, which includes the film's condensation: 72% for Al₂O₃. RPBE has no dispersion term, so can put a state that dispersion binds, as it does a large adsorbed molecule, far too high. The methods' agreement is therefore also counted without it."], "members": [{"member": "Al (monomer)", "note": "Its own record lists a doubt.", "r²SCAN+rVV10": -1.03, "HSE06-D3(BJ)": -0.98, "rev-vdW-DF2": -0.79, "RPBE": 0.21, "ωB97M-V": -0.84}, {"member": "In", "note": "Its own record lists a doubt.", "r²SCAN+rVV10": -0.71, "HSE06-D3(BJ)": -0.65, "rev-vdW-DF2": -0.42, "RPBE": 0.64, "ωB97M-V": -0.5}], "agreement": {"margin": 0.03, "all methods but RPBE": {"on_each_member's_sign": {"agree": 2, "disagree": 0}, "on_each_pair's_order": {"agree": 1, "disagree": 0}}, "all methods": {"on_each_member's_sign": {"agree": 0, "disagree": 2}, "on_each_pair's_order": {"agree": 1, "disagree": 0}}, "HSE06-D3(BJ) against r²SCAN+rVV10": {"on_each_member's_sign": {"agree": 2, "disagree": 0}, "on_each_pair's_order": {"agree": 1, "disagree": 0}, "mean_difference": 0.055, "mean_absolute_difference_as_percent_of_the_mean_size": 6.3, "mean_absolute_difference_in_changes_between_members_as_percent_of_their_mean_size": 3.1}, "rev-vdW-DF2 against r²SCAN+rVV10": {"on_each_member's_sign": {"agree": 2, "disagree": 0}, "on_each_pair's_order": {"agree": 1, "disagree": 0}, "mean_difference": 0.265, "mean_absolute_difference_as_percent_of_the_mean_size": 30.5, "mean_absolute_difference_in_changes_between_members_as_percent_of_their_mean_size": 15.6}, "ωB97M-V against r²SCAN+rVV10": {"on_each_member's_sign": {"agree": 2, "disagree": 0}, "on_each_pair's_order": {"agree": 1, "disagree": 0}, "mean_difference": 0.2, "mean_absolute_difference_as_percent_of_the_mean_size": 23.0, "mean_absolute_difference_in_changes_between_members_as_percent_of_their_mean_size": 6.2}, "RPBE against r²SCAN+rVV10": {"on_each_member's_sign": {"agree": 0, "disagree": 2}, "on_each_pair's_order": {"agree": 1, "disagree": 0}, "mean_difference": 1.29, "mean_absolute_difference_as_percent_of_the_mean_size": 148.9, "mean_absolute_difference_in_changes_between_members_as_percent_of_their_mean_size": 34.4}}}, {"quantity": "the adsorption energy, in eV", "methods_and_checks": ["Plane-wave PAW DFT on slabs in the DFT code, with no zero-point terms. A learned potential proposed the structures, r²SCAN+rVV10 converged them, and any other method is a single point on those. This sort of step missed our check against measurements. Against 4 measured apparent activation energies, of silanes with silica's OH and of water with Al–CH₃, with zero-point terms added, r²SCAN+rVV10 was off by 0.27 eV on average (31% of their mean size), and too low in 2. On the same structures the error was 0.26 eV (30%) in HSE06-D3(BJ), 0.28 eV (33%) in rev-vdW-DF2, 0.48 eV (56%) in RPBE. Of 5 differences over 0.3 eV between those cases, r²SCAN+rVV10 had the right sign in 3, and was off by 0.45 eV (55%) on average. One reference was measured in supercritical CO₂, and one is our slope through two measured rates. No barrier of a metal precursor, or on a nitride, was checked. As a rough test of energies, one molecule's ligand exchanges in r²SCAN+rVV10 released this share of a whole cycle's measured heat, which includes the film's condensation: 72% for Al₂O₃. RPBE has no dispersion term, so can put a state that dispersion binds, as it does a large adsorbed molecule, far too high. The methods' agreement is therefore also counted without it."], "members": [{"member": "Al (monomer)", "note": "Its own record lists a doubt. In its adsorbed state a bond of the surface's own has already changed.", "r²SCAN+rVV10": -1.38, "HSE06-D3(BJ)": -1.4, "rev-vdW-DF2": -1.14, "RPBE": -0.17, "ωB97M-V": -1.29}, {"member": "In", "note": "Its own record lists a doubt. In its adsorbed state a bond of the surface's own has already changed.", "r²SCAN+rVV10": -0.97, "HSE06-D3(BJ)": -0.98, "rev-vdW-DF2": -0.72, "RPBE": 0.21, "ωB97M-V": -0.93}], "agreement": {"margin": 0.03, "all methods but RPBE": {"on_each_member's_sign": {"agree": 2, "disagree": 0}, "on_each_pair's_order": {"agree": 1, "disagree": 0}}, "all methods": {"on_each_member's_sign": {"agree": 1, "disagree": 1}, "on_each_pair's_order": {"agree": 1, "disagree": 0}}, "HSE06-D3(BJ) against r²SCAN+rVV10": {"on_each_member's_sign": {"agree": 2, "disagree": 0}, "on_each_pair's_order": {"agree": 1, "disagree": 0}, "mean_difference": -0.015, "mean_absolute_difference_as_percent_of_the_mean_size": 1.3, "mean_absolute_difference_in_changes_between_members_as_percent_of_their_mean_size": 2.4}, "rev-vdW-DF2 against r²SCAN+rVV10": {"on_each_member's_sign": {"agree": 2, "disagree": 0}, "on_each_pair's_order": {"agree": 1, "disagree": 0}, "mean_difference": 0.245, "mean_absolute_difference_as_percent_of_the_mean_size": 20.9, "mean_absolute_difference_in_changes_between_members_as_percent_of_their_mean_size": 2.4}, "ωB97M-V against r²SCAN+rVV10": {"on_each_member's_sign": {"agree": 2, "disagree": 0}, "on_each_pair's_order": {"agree": 1, "disagree": 0}, "mean_difference": 0.065, "mean_absolute_difference_as_percent_of_the_mean_size": 5.5, "mean_absolute_difference_in_changes_between_members_as_percent_of_their_mean_size": 12.2}, "RPBE against r²SCAN+rVV10": {"on_each_member's_sign": {"agree": 1, "disagree": 1}, "on_each_pair's_order": {"agree": 1, "disagree": 0}, "mean_difference": 1.19, "mean_absolute_difference_as_percent_of_the_mean_size": 101.7, "mean_absolute_difference_in_changes_between_members_as_percent_of_their_mean_size": 7.3}}}, {"quantity": "the reaction energy, in eV", "methods_and_checks": ["Plane-wave PAW DFT on slabs in the DFT code, with no zero-point terms. A learned potential proposed the structures, r²SCAN+rVV10 converged them, and any other method is a single point on those. This sort of step missed our check against measurements. Against 4 measured apparent activation energies, of silanes with silica's OH and of water with Al–CH₃, with zero-point terms added, r²SCAN+rVV10 was off by 0.27 eV on average (31% of their mean size), and too low in 2. On the same structures the error was 0.26 eV (30%) in HSE06-D3(BJ), 0.28 eV (33%) in rev-vdW-DF2, 0.48 eV (56%) in RPBE. Of 5 differences over 0.3 eV between those cases, r²SCAN+rVV10 had the right sign in 3, and was off by 0.45 eV (55%) on average. One reference was measured in supercritical CO₂, and one is our slope through two measured rates. No barrier of a metal precursor, or on a nitride, was checked. As a rough test of energies, one molecule's ligand exchanges in r²SCAN+rVV10 released this share of a whole cycle's measured heat, which includes the film's condensation: 72% for Al₂O₃. RPBE has no dispersion term, so can put a state that dispersion binds, as it does a large adsorbed molecule, far too high. The methods' agreement is therefore also counted without it."], "members": [{"member": "Al (monomer)", "note": "Its own record lists a doubt.", "r²SCAN+rVV10": -3.0, "HSE06-D3(BJ)": -2.97, "rev-vdW-DF2": -2.74, "RPBE": -2.05, "ωB97M-V": -2.97}, {"member": "In", "note": "Its own record lists a doubt.", "r²SCAN+rVV10": -2.28, "HSE06-D3(BJ)": -2.2, "rev-vdW-DF2": -1.97, "RPBE": -1.32, "ωB97M-V": -2.24}], "agreement": {"margin": 0.03, "all methods but RPBE": {"on_each_member's_sign": {"agree": 2, "disagree": 0}, "on_each_pair's_order": {"agree": 1, "disagree": 0}}, "all methods": {"on_each_member's_sign": {"agree": 2, "disagree": 0}, "on_each_pair's_order": {"agree": 1, "disagree": 0}}, "HSE06-D3(BJ) against r²SCAN+rVV10": {"on_each_member's_sign": {"agree": 2, "disagree": 0}, "on_each_pair's_order": {"agree": 1, "disagree": 0}, "mean_difference": 0.055, "mean_absolute_difference_as_percent_of_the_mean_size": 2.1, "mean_absolute_difference_in_changes_between_members_as_percent_of_their_mean_size": 6.9}, "rev-vdW-DF2 against r²SCAN+rVV10": {"on_each_member's_sign": {"agree": 2, "disagree": 0}, "on_each_pair's_order": {"agree": 1, "disagree": 0}, "mean_difference": 0.285, "mean_absolute_difference_as_percent_of_the_mean_size": 10.8, "mean_absolute_difference_in_changes_between_members_as_percent_of_their_mean_size": 6.9}, "ωB97M-V against r²SCAN+rVV10": {"on_each_member's_sign": {"agree": 2, "disagree": 0}, "on_each_pair's_order": {"agree": 1, "disagree": 0}, "mean_difference": 0.035, "mean_absolute_difference_as_percent_of_the_mean_size": 1.3, "mean_absolute_difference_in_changes_between_members_as_percent_of_their_mean_size": 1.4}, "RPBE against r²SCAN+rVV10": {"on_each_member's_sign": {"agree": 2, "disagree": 0}, "on_each_pair's_order": {"agree": 1, "disagree": 0}, "mean_difference": 0.955, "mean_absolute_difference_as_percent_of_the_mean_size": 36.2, "mean_absolute_difference_in_changes_between_members_as_percent_of_their_mean_size": 1.4}}}]}